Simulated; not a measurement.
{"formula": "Li2ScPuO6", "space_group": "R3", "property": "relaxed structure and formation energy", "method": {"name": "r²SCAN", "program": "dft", "known_error": "On compounds of Pa to Cm in our tests, with or without rVV10, it missed over 50 measured formation enthalpies by 0.07 to 0.08 eV per atom and 147 volumes by 2.2% on average."}, "notes": ["A learned potential took the relaxation's first steps, and DFT finished it. No distortion of lower symmetry was looked for, except any that an order of spins or orbitals brings, so the crystal may be unstable against one.", "The values with spin–orbit coupling rest on a further run, with no atom moved and the spins started along c. All the others leave it out. With Pa to Cm we haven't tested the coupling's effect on the formation energy against measurement, and it can differ much between functionals and between programs.", "The hull is built from a list of measured and predicted phases of these elements, in the same method. Most of those were relaxed by a learned potential and then loosely by DFT, which in a few left the potential's cell as it was.", "In our tests the cohesive energies of 22 transition metals missed by 0.4 eV per atom on average, and a compound carries its elements' errors in proportion.", "In our tests the cohesive energies of Th to Cm missed by up to 1 eV per atom.", "The density takes Pu's mass number as 244.", "A label such as Li1 counts that element's sites, in the structure's order.", "The formation energy is relative to bcc Li, hcp Sc (ferromagnetic in r²SCAN, unlike the real metal; the moments lower that metal by about 40 meV per Sc atom), distorted δ-Pu (not its usual form, antiferromagnetic in r²SCAN, unlike the real metal) and O₂ molecules.", "Our list of phases has no other structure of this formula, so none was compared.", "A partly filled 5f shell has several states in r²SCAN, and a calculation can end in one that is up to 0.1 eV per atom above the lowest, with another gap and another ranking of the magnetic orders.", "The moments on plutonium are the spins alone, without the orbital moment, which opposes the spin and is usually as large or larger. The real moments on plutonium, and their order, may be quite different, or they may vanish.", "Plutonium has no stable isotope, so this crystal is radioactive.", "Its gap is called direct or indirect in the zone of the magnetic cell, which is twice as large as the crystal's primitive cell and folds its bands. r²SCAN puts the filled 5f levels of plutonium too high and the empty ones too low, so the real gap may be much wider than r²SCAN's, as it was by 1.5 to 2 eV in our tests of three dioxides.", "With spin–orbit coupling a gap in r²SCAN is usually too narrow, so it needn't be nearer the real one than the gap without.", "r²SCAN can choose the wrong magnetic order, or give one to a crystal that really has none."], "caution": "Some of these results are doubtful; see the notes after them.", "structure": {"cell": {"a": 5.241, "c": 14.164}, "sites": [["Li", "3a", 0, 0, 0], ["Li", "3a", 0, 0, 0.4875], ["Sc", "3a", 0, 0, 0.2102], ["Pu", "3a", 0, 0, 0.706], ["O", "9b", 0.0334, 0.3359, 0.7824], ["O", "9b", 0.0383, 0.6833, 0.2875]], "relaxed_in": "r²SCAN", "before_relaxation": {"source": "a calculated one from the Alexandria database", "space_group": "R3", "cell": {"a": 5.309, "c": 14.303}, "sites": [["Li", "3a", 0, 0, 0], ["Li", "3a", 0, 0, 0.4881], ["Sc", "3a", 0, 0, 0.2099], ["Pu", "3a", 0, 0, 0.7058], ["O", "9b", 0.037, 0.336, 0.7823], ["O", "9b", 0.0419, 0.6877, 0.2873]]}}, "values": {"formation_energy_eV_per_atom": -2.708, "energy_above_hull_meV_per_atom": 42, "cohesive_energy_eV_per_atom": 5.46, "band_gap_eV": 1.93, "gap_is_direct": false, "least_direct_gap_eV": 1.96, "density_g_per_cm3": 5.9, "volume_Å3_per_atom": 11.23, "magnetic_order": "antiferromagnetic", "kind_of_order_is_decided_in_this_method": false, "net_moment_μB_per_formula_unit": 0.0, "formation_energy_with_spin_orbit_eV_per_atom": -2.776, "band_gap_with_spin_orbit_eV": 1.55, "dimensions_of_bonding": 3, "is_polar": true, "nearest_neighbours_Å": {"Li–O": 1.99, "Pu–O": 2.0, "Sc–O": 2.08}, "neighbours": {"Li1": "6 O (3 at 2.00 and 3 at 2.33 Å) [LiO₆ octahedron, uneven bonds, angles 76 to 110°]", "Li2": "6 O (3 at 1.99 and 3 at 2.47 Å) [LiO₆ octahedron, uneven bonds, angles 68 to 113°]", "Sc": "6 O (3 at 2.08 and 3 at 2.13 Å) [ScO₆ octahedron, angles 85 to 95°]", "Pu": "6 O at 2.00 Å [PuO₆ octahedron, angles 87 to 93°]", "O1": "2 Li at 1.99 and 2.33 Å, 1 Pu at 2.00 Å and 1 Sc at 2.13 Å", "O2": "1 Pu at 2.00 Å, 2 Li at 2.00 and 2.47 Å and 1 Sc at 2.08 Å"}, "shortest_distances_of_other_pairs_Å": {"Li–Sc": 2.98, "Li–Pu": 3.08, "Li–Li": 3.73, "Sc–Pu": 3.8}, "lowest_mixture_of_other_formulas": [{"formula": "Li2PuO4", "space_group": "Pnma", "share_of_atoms": 0.7, "formation_energy_eV_per_atom": -2.549, "structure_is_by_analogy": true}, {"formula": "Sc2O3", "space_group": "Ia-3", "share_of_atoms": 0.25, "formation_energy_eV_per_atom": -3.857, "structure_is_from": "the Materials Project"}, {"formula": "O2", "space_group": "C2/m", "share_of_atoms": 0.05, "formation_energy_eV_per_atom": -0.028, "structure_is_from": "the Materials Project"}], "energy_above_that_mixture_meV_per_atom": 42}, "notes_on_the_results": {"notes": ["Through its 6 O, Li1 shares a face with 1 Sc, edges with 3 Pu, and corners with 6 Li (Li–O–Li 119 to 124°) and 3 Sc. Through its 6 O, Li2 shares a face with 1 Pu, edges with 3 Sc, and corners with 6 Li (Li–O–Li 119 to 124°) and 3 Pu. Through its 6 O, Sc shares a face with 1 Li, edges with 3 Li, and corners with 3 Li and 6 Pu. Through its 6 O, Pu shares a face with 1 Li, edges with 3 Li, and corners with 3 Li and 6 Sc.", "The magnetic order is undecided, since the lowest states are too close to rank with confidence.", "The gap depends on the order: in r²SCAN and on the same k-points, another state, with a net moment of 1.0 μB per formula unit, has a gap that is 0.07 eV narrower."]}, "run_times": {"relaxation_and_ground_state": ["The learned potential PET-OMat, first guess at the structure, which DFT may not use (10 atoms): 9 s on 4 vCPUs (AMD EPYC).", "r²SCAN single point, 7 runs: from 9 s (10 atoms, 98 k-points, light settings) to 65 s (10 atoms, 7×7×7 k-mesh, spin-polarised) on 4 vCPUs (Intel Xeon), summing to 3.3 min.", "r²SCAN single point, 8 runs (spin-polarised): from 10 s (10 atoms, 98 k-points) to 59 s (20 atoms, 196 k-points) on 16 vCPUs (Intel Xeon), summing to 3.1 min.", "r²SCAN relaxation (10 atoms, 98 k-points, spin-polarised, 8 steps): 47 s on 16 vCPUs (Intel Xeon).", "r²SCAN single point with band energies, 3 runs (20 atoms, 196 k-points, spin-polarised): from 54 s (bands at 37 k-points) to 69 s (bands at 30 k-points) on 16 vCPUs (Intel Xeon), summing to 3.1 min.", "r²SCAN single point with band energies (20 atoms, 32 k-points, bands at 10 k-points, spin-polarised): 61 s on 4 vCPUs (Intel Xeon).", "r²SCAN+SOC single point with band energies, 2 runs (20 atoms, 32 k-points): 31 s (bands at 10 k-points) and 6.4 min (with a search for the band edges over many further k-points) on 16 vCPUs.", "Together these used 4.0 vCPU-hours."]}}